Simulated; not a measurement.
{"property": "adsorption energy", "adsorbate": "WOCl4", "adsorbate_name": "tetrachlorooxotungsten", "adsorbate_formula": "Cl4OW", "surface": "bare NiSi(010), in the setting Pnma, whose b is the shortest axis", "series": ["Adsorption of compounds of W on bare NiSi(010), in the setting Pnma, whose b is the shortest axis, changing the ligands", "Adsorption of WOCl4 on bare silicides and aluminides, changing the compound"], "definition": "The energy of the slab with one adsorbate, less those of the relaxed clean slab and the free adsorbate, so that a negative one means binding. It has no zero-point, thermal or spin–orbit term.", "method": "Plane-wave PAW DFT, with a dipole correction and Gaussian smearing of 0.2 eV, extrapolated to none. r²SCAN+rVV10 relaxed the slabs at a cutoff of 570 eV with a shifted 2×2 mesh, and their energies are single points with a shifted 3×3 mesh. rev-vdW-DF2 and vdW-DF2 each relaxed the lowest structure and its references again, with no search of its own (so a looser form may be lower in it) and with the slab scaled to its own lattice, at 510 eV (570 for vdW-DF2). The free adsorbate is in a box, at Γ with 0.01 eV of smearing. The DFT code's cutoffs are the middle of a smooth edge, and its single points have its search for lower electronic states. The slab's runs have no spin, and that with the adsorbate was tested for a magnetic state.", "slab": "The slab was cut from the bulk crystal, with 5 atomic layers. The lowest 2 are held at the bulk's places. Its cell has 40 Ni and 40 Si, and one adsorbate on one side, which is 0.89 per nm².", "search": "The learned potential PET-MAD with D3 and another learned potential proposed poses from 208 starts and 48 further moves. DFT took a few steps in 13 trials, and went on to relax 5. The search was for the whole molecule, and didn't look for its reactions, whose products may lie much lower. Starts were put in contact, so a barrier may lie between the gas and a structure here.", "known_errors": "This sort of face wasn't checked against measurements. On others r²SCAN+rVV10 mostly bound small adsorbates too strongly, with mean errors of 23% for atoms, radicals and CO on bare metals, 31% for other molecules there and 41% on bare conducting compounds. Against the RPA on its own structures, on Cu, Ru, Mo and TiN, r²SCAN+rVV10 bound molecules more strongly by 0.42 eV on average (44%, in 38 cases), and atoms and radicals by 0.45 eV (12%, in 17). rev-vdW-DF2 did so by 21% and 13%. In 70 random cases, two searches that were at least as thorough as this one differed by over 0.05 eV in five (by up to 1.2 eV, or about 50%), and in a sixth only one of them found a minimum with the molecule whole. So a lower structure is missed in a few per cent or more. In 25 cases, 1.3 to 2 times the area moved the energy by 0.02 eV on average (1%), and 0.19 at most. On ten metallic faces two more held layers moved CO's and O's energies by 0.06 eV on average (2%), and by 0.13 at most.", "notes": ["This five-layer slab takes a (1×2) distortion of up to 0.5 Å, which is calculated and not a measured one, and an adsorbate can change it.", "The energies here count from a higher, metastable form."], "doubts": ["Some of these results are doubtful; see the notes after them."], "adsorption_energy_eV": {"r²SCAN+rVV10": -3.49, "rev-vdW-DF2": -2.93, "vdW-DF2": null}, "why_null": {"vdW-DF2": "It didn't keep this form in that functional. It is split into Cl3OW (bonded to the surface's Ni and Si) and Cl (bonded to the surface's Si). Within the adsorbate 1 W–Cl bond opened."}, "agreement": "The 2 functionals agree on the sign. They span 0.56 eV, or 16% of r²SCAN+rVV10's value.", "lower_product_from_another_start": {"about": "So in r²SCAN+rVV10 the whole adsorbate is at best metastable. The barrier to this wasn't calculated and may be high, and other products may lie lower.", "binding": "It is split into Cl3OW (bonded to the surface's Ni and Si) and Cl (bonded to the surface's Si). Within the adsorbate 1 W–Cl bond opened.", "energy_from_the_same_zero_eV": {"r²SCAN+rVV10": -3.82, "rev-vdW-DF2": null, "vdW-DF2": -2.25}, "why_null": {"rev-vdW-DF2": "In that functional the slab distorted far from the adsorbate, so its energy isn't that of binding alone."}}, "log10_of_the_desorption_rate_per_s": {"about": "Only an estimate, which takes the binding energy for the barrier. Its prefactor of 1e16 per second is assumed, and could be off by two or three powers of ten. Each 0.1 eV of error in the energy is about another, and r²SCAN+rVV10 mostly binds too strongly, so the true rate is probably higher, and may lie outside the range. A reaction may come first.", "150 °C": {"r²SCAN+rVV10": -26, "range_over_the_functionals": [-26, -19]}, "300 °C": {"r²SCAN+rVV10": -15, "range_over_the_functionals": [-15, -10]}}, "in_r²SCAN+rVV10": {"geometry": {"about": "A bond here is a distance within 0.4 Å of the sum of two covalent radii, or 0.3 Å with H.", "binding": "Its W is bonded to 1 Ni and 1 Si of the surface; its O is bonded to 1 Si of the surface; 1 of its Cl is bonded to 1 Ni of the surface; 2 of its Cl are each bonded to 1 Si of the surface.", "bonds_to_the_surface": {"adsorbate W (which had bonds to 4 Cl and 1 O) to surface Si": {"ang": [2.52], "bond_index_ICOBI": [0.6]}, "adsorbate W (which had bonds to 4 Cl and 1 O) to surface Ni": {"ang": [2.71], "bond_index_ICOBI": [0.28]}, "adsorbate O (which had bonds to 1 W) to surface Si": {"ang": [1.68], "bond_index_ICOBI": [0.67]}, "adsorbate Cl (which had bonds to 1 W) to surface Ni": {"ang": [2.25], "bond_index_ICOBI": [0.22]}, "adsorbate Cl (which had bonds to 1 W) to surface Si": {"ang": [2.22, 2.37], "bond_index_ICOBI": [0.63, 0.41]}}, "height_of_its_lowest_O_over_the_outermost_Ni_and_Si_ang": 1.49, "its_most_changed_bonds_free_and_adsorbed_ang": {"W–Cl": [[2.286, 2.606], [2.286, 2.419], [2.286, 2.389], [2.286, 2.314]], "W–O": [[1.672, 1.824]]}, "largest_move_in_the_slab_but_for_H_ang": {"Ni": 0.41}, "shortest_distance_to_its_periodic_images_ang": 5.18}, "parts_of_the_energy_eV": {"straining_the_slab": 0.43, "straining_the_adsorbate": 3.14, "between_its_periodic_images_without_the_slab": -0.01, "joining_the_two_in_those_shapes": -7.05}, "rVV10's_term_within_the_whole_eV": -0.67, "bader_charges_e": {"net_on_the_adsorbate's_atoms": -1.78, "at_its_closest_bonds_before_and_after": {"adsorbate W (which had bonds to 4 Cl and 1 O)": [2.61, 1.85], "adsorbate O (which had bonds to 1 W)": [-0.73, -1.31], "surface Ni": [-0.53, -0.31], "adsorbate Cl (which had bonds to 1 W)": [-0.47, -0.53]}}, "dipole_of_the_free_adsorbate_debye": 0.61, "work_function_clean_and_covered_eV": [4.81, 5.38], "d_band_centre_of_the_clean_site_from_the_fermi_level_eV": {"Ni": -1.97}, "vibrations": {"about": "Harmonic and unscaled. The slab is fixed but for atoms bonded to the adsorbate (unless 6.5 or more times as heavy as their partner), so some modes are partly the slab's. The zero-point change is with all of it fixed. The adsorbed list has only modes with over 12% of their kinetic energy on the adsorbate, so it may lack the Si–W, Ni–W and Si–Cl stretching against the surface, in which mostly the slab's lighter atom moves. Modes against the surface are rough, and those under 100 cm⁻¹ aren't listed.", "free_per_cm": [1059, 404, 388, 385, 325, 263, 263, 227, 160, 157, 157], "adsorbed_per_cm": [782, 573, 383, 381, 361, 338, 317, 308, 304, 284, 265, 264, 222, 205, 189, 185, 179, 173, 160, 152, 138, 108], "change_of_zero_point_energy_on_adsorption_eV": 0.01}, "other_relaxed_structures": [{"binding": "Its W is bonded to 1 Si of the surface; its O is bonded to 1 Si of the surface; 2 of its Cl are each bonded to 1 Ni of the surface; 1 of its Cl is bonded to 1 Si of the surface.", "closest_bonds": ["adsorbate W (which had bonds to 4 Cl and 1 O) to surface Si, 2.49 Å", "adsorbate O (which had bonds to 1 W) to surface Si, 1.68 Å"], "energy_from_the_same_zero_eV": -3.37}, {"binding": "Its W is bonded to 1 Ni and 1 Si of the surface; its O is bonded to 1 Si of the surface; 3 of its Cl are each bonded to 1 Ni of the surface.", "closest_bonds": ["adsorbate W (which had bonds to 4 Cl and 1 O) to surface Si, 2.47 Å", "adsorbate O (which had bonds to 1 W) to surface Si, 1.70 Å"], "energy_from_the_same_zero_eV": -3.27}, {"binding": "Its W is bonded to 1 Si of the surface; its O is bonded to 1 Si of the surface; 3 of its Cl are each bonded to 1 Ni of the surface.", "closest_bonds": ["adsorbate W (which had bonds to 4 Cl and 1 O) to surface Si, 2.49 Å", "adsorbate O (which had bonds to 1 W) to surface Si, 1.69 Å"], "energy_from_the_same_zero_eV": -3.19}], "structure": {"about": "In Å, from the slab's nearest atom, with z along the outward normal.", "cell_ang": [[10.179, 0.0, 0.0], [0.0, 11.095, 0.0], [0.0, 0.0, 28.0]], "adsorbate": ["W 0.89 2.36 2.02", "O 0.53 0.67 1.45", "Cl 3.29 2.27 2.31", "Cl -1.71 2.36 2.07", "Cl 0.90 1.97 4.29", "Cl 0.55 4.67 2.54"], "nearest_atoms_of_the_slab": ["Si 0.00 0.00 0.00", "Si -2.46 2.83 0.04", "Ni 0.83 4.47 0.32", "Si 2.51 2.86 0.15", "Ni 0.97 1.67 -1.49", "Ni 0.88 -2.20 -0.18", "Si 0.07 6.62 -0.15", "Si 1.91 -0.50 -1.43", "Ni -1.70 -1.46 -0.02", "Ni -1.69 5.08 -0.18", "Ni -1.55 1.17 -1.38", "Si 5.08 0.04 -0.01", "Ni 3.46 5.03 -0.17", "Si -0.48 3.43 -1.31", "Ni -4.22 4.25 -0.04", "Ni 3.39 -1.40 -0.01", "Ni 3.49 1.17 -1.35"]}}, "as_the_other_functionals_relaxed_it": {"rev-vdW-DF2": {"lattice_longer_by_percent": 0.9, "binding": "Its W is bonded to 1 Ni and 1 Si of the surface; its O is bonded to 1 Si of the surface; 1 of its Cl is bonded to 1 Ni of the surface; 2 of its Cl are each bonded to 1 Si of the surface. Within the slab 4 Ni–Si bonds formed.", "bond_from_its_W_to_Si_ang": 2.55, "clean_slab's_largest_move_from_r²SCAN+rVV10's_scaled_one_ang": 0.5}}, "orbital_levels_from_the_vacuum_eV": {"about": "An empty level within 1.2 eV of the vacuum is left out.", "r²SCAN+rVV10": {"free_adsorbate": {"highest_filled": -7.93, "lowest_empty": -5.57}}}, "notes_on_the_results": {"doubts": ["In rev-vdW-DF2 an atom of the slab far from the adsorbate moved by 0.5 Å, so that value may depend on the size of the cell, and compare two forms of the slab."]}, "runs_below": "They are those on the slab with its adsorbate, and any that ran out of memory. The references' had like inputs, and are left out with their warnings. The first steps were stopped after six on purpose, which the DFT code can call a failure.", "run_times": ["relaxations with a learned potential, and not DFT (86 atoms): 19 s on one shared H100.", "search for poses with the learned potential PET-MAD-S 1.6.0 and D3 (86 atoms): 1,377 s on 16 vCPUs (AMD EPYC).", "r²SCAN+rVV10 first steps from several poses in the DFT code, 4 runs (86 atoms): 419 to 688 s each on 8 vCPUs (AMD EPYC).", "r²SCAN+rVV10 relaxation, 5 runs (86 atoms): 84 to 212 s each on 8 vCPUs (AMD EPYC, Intel Xeon).", "r²SCAN+rVV10 forces at displaced structures, for vibrations, in the DFT code (86 atoms): 5,917 s on 8 vCPUs (Intel Xeon).", "r²SCAN+rVV10 single point (86 atoms): 1,278 s on 16 vCPUs (Intel Xeon).", "r²SCAN+rVV10 single point, 4 runs (86 atoms): 465 to 900 s each on 8 vCPUs (AMD EPYC, Intel Xeon).", "rev-vdW-DF2 relaxation, 2 runs (86 atoms): 152 to 184 s each on 8 vCPUs (AMD EPYC).", "rev-vdW-DF2 single point, 2 runs (86 atoms): 177 to 224 s each on 8 vCPUs (Intel Xeon).", "vdW-DF2 relaxation, 2 runs (86 atoms): 451 to 1,524 s each on 8 vCPUs (Intel Xeon).", "vdW-DF2 single point, 2 runs (86 atoms): 78 to 121 s each on 8 vCPUs (AMD EPYC)."]}